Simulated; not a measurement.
{"formula": "Zr2PS2", "space_group": "R-3m", "property": "plasma frequency and Fermi velocity", "method": {"name": "r²SCAN+rVV10", "program": "The DFT code and BoltzTraP2 26.3.1", "known_error": "In our tests on 28 metals, its plasma frequencies missed the measured ones by 13% in the median and were mostly too high, most of all in the magnets Fe and FeSn, at 1.7 and 2.6 times the measured."}, "notes": ["BoltzTraP2 interpolated the bands from 256 irreducible k-points. The sums over the Fermi surface are at 300 K, without spin–orbit coupling. The plasma frequency is Drude's, unscreened. All electrons are taken to have one mean free path λ, which isn't calculated. Correlations that make electrons heavier are left out."], "values": {"plasma_frequency_eV": 3.59, "rms_fermi_velocity_1e5_m_per_s": 5.62, "resistivity_times_mean_free_path_1e-16_ohm_m2": 22.2, "lowest_plasma_frequency_eV": 1.18, "highest_plasma_frequency_eV": 4.31, "resistivity_times_mean_free_path_along_best_axis_1e-16_ohm_m2": 15.4, "resistivity_times_mean_free_path_along_worst_axis_1e-16_ohm_m2": 194}, "structure": {"cell": {"a": 3.679, "c": 26.827}, "sites": [["Zr", "6c", 0, 0, 0.3917], ["P", "3a", 0, 0, 0], ["S", "6c", 0, 0, 0.2212]], "relaxed_in": "r²SCAN+rVV10", "starting_structure": "a calculated one, made by putting other elements into a structure from the Materials Project or the Crystallography Open Database and relaxing it with the learned potential PET-OMat"}, "ground_state": {"method": "r²SCAN+rVV10", "program": "dft", "energy_above_hull_meV_per_atom": 36, "magnetic_order": "none"}, "notes_on_the_results": {"notes": ["The plasma frequency is 4.31 eV in the ab plane and 1.18 along c, with a root mean square of 3.59. On their own k-mesh, these sums have 0.33 states per eV and atom at the Fermi level.", "The resistivity times λ is 15.4 × 10⁻¹⁶ Ω m² in the ab plane and 194 along c, with a harmonic mean of 22.2."]}, "run_times": {"this_property": ["r²SCAN+rVV10 single point with band energies (5 atoms, 512 k-points, bands at 88 k-points): 11 s on 4 vCPUs (AMD EPYC).", "r²SCAN+rVV10 single point with band energies, 2 runs (5 atoms, 512 k-points): 7 s (bands at 256 k-points) and 7 s (bands at 320 k-points) on 16 vCPUs (AMD EPYC).", "BoltzTraP2, band interpolation and Boltzmann transport, 2 runs (5 atoms, 3 bands): 3 s (88 irreducible k-points) and 4 s (256 irreducible k-points) on 4 vCPUs (AMD EPYC).", "Together these used 4.9 vCPU-minutes."]}}